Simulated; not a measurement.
{"formula": "HgCd2Te2Se", "space_group": "Cmc2_1", "property": "point defect", "of": {"defect": "Li on Cd's site"}, "method": {"name": "HSE06 supercell at one k-point, with the atoms held where r²SCAN+rVV10 left them after a search in PBEsol, and corrected for its size", "program": "VASP 6.6.1, with our DFT code for the band gap and the permittivities, and pydefect 0.10.1 for the correction"}, "notes": ["Charges from +1 to −1 were calculated, in a supercell of 48 atoms whose images lie 10.8 Å apart. There, at one mean-value k-point, away from Γ, VASP relaxed ten defect structures with PBEsol, and then, with r²SCAN+rVV10, the best at each charge that the defect held. A relaxation stops, often at its first step in the second functional, once it is predicted to gain under 4 meV more in the first or 8 meV in the second, and that gain is counted. One that runs out of steps may have up to 50 meV left. The size correction (after Kumagai and Oba) uses a static permittivity of 12.6 to 13.7 by axis.", "Only the nearest neighbours are listed, so longer bonds may be left out.", "A shallow level's depth isn't the hybrid's own, since the model takes its mass and permittivity from the study in r²SCAN.", "The remaining notes are on the crystal's structure and ground state.", "Without spin–orbit coupling, a narrow gap in r²SCAN+rVV10 of a compound of Sb, Te, Hg or Tl can be too wide as well as too narrow.", "With spin–orbit coupling a gap in r²SCAN+rVV10 is usually too narrow, so it needn't be nearer the real one than the gap without."], "caution": "Some of these results are doubtful; see the notes after them.", "structure": {"cell": {"a": 13.528, "b": 7.801, "c": 7.404}, "sites": [["Hg", "4a", 0, 0.1631, 0], ["Cd", "8b", 0.158, 0.3232, 0.4751], ["Te", "8b", 0.1656, 0.3336, 0.8561], ["Se", "4a", 0, 0.1575, 0.361]], "relaxed_in": "r²SCAN+rVV10", "starting_structure": "a calculated one from the Alexandria database"}, "values": {"host_band_gap_eV": 1.01, "stable_charges": [0, -1], "transition_levels": [{"charges": "0/-1", "above_valence_band_eV": 0.03, "below_conduction_band_eV": 0.98, "kind": "shallow acceptor"}]}, "ground_state": {"method": "r²SCAN+rVV10", "program": "our DFT code", "energy_above_hull_meV_per_atom": 35, "magnetic_order": "none"}, "notes_on_the_results": {"notes": ["VASP then ran HSE06 on two of the defect's structures and on the perfect cell, with the atoms held. Those are the states that were stable in r²SCAN or might become so, and the hybrid hasn't tested any other charge. The valence-band top is the perfect cell's highest level, moved by r²SCAN's step from its k-point to the true top, and the gap of 1.0 eV is HSE06's by our DFT code. These values leave out spin–orbit coupling, which narrows the ground state's gap by 0.19 eV.", "As the Fermi level rises through the gap, the defect's charge goes from 0 to −1. (0/−1) is shallow: no deeper state of its hole was found, and a hydrogen-like model with a calculated band mass of 0.36 free-electron masses binds it by roughly 0.028 eV. No positive state was found to be stable in the gap.", "Counting from the valence-band top, the study from r²SCAN+rVV10's energies, in the same gap, has (0/−1) shallow, about 0.028 eV from the valence-band top by a hydrogen-like model.", "At a charge of −1, it has 1 Se at 2.50 Å and 3 Te at 2.74 Å, where Cd had 1 Se at 2.64 Å and 3 Te at 2.82 Å.", "In HSE06 some of the charge is in a band at a charge of 0, so that state is left out.", "These further numbers aren't settled. A state at a charge of 0 isn't counted, since some of the charge is in a band. If it is counted, then by HSE06's own states, at 0 and −1, (0/−1) lies 0.06 eV above the valence-band top. The energy of so spread a hole depends on the cell. At its one k-point, the perfect crystal's highest filled level lies 0.16 eV below the valence-band top, and the hole gains up to 0.08 eV by exchange with itself."], "on_the_method": {"known_error": "Only two deep acceptors' levels were checked, which were 0.06 and 0.13 eV deeper than measured."}}, "run_times": {"this_property": ["Our DFT code, r²SCAN single point, 2 runs (12 atoms): 14 s (3×3×3 k-mesh) and 35 s (5×5×5 k-mesh) on 4 vCPUs (AMD EPYC).", "Our DFT code, r²SCAN single point with band energies (12 atoms, 72 k-points, bands at 76 k-points): 23 s on 16 vCPUs (AMD EPYC).", "Our DFT code, r²SCAN single point with band energies (12 atoms, 72 k-points, bands at 4 k-points): 23 s on 4 vCPUs (AMD EPYC).", "Our DFT code, HSE06 single point (12 atoms, 36 k-points): 2.3 min on 16 vCPUs (AMD EPYC).", "Our DFT code, r²SCAN single point with band energies (12 atoms, 60 k-points, bands at 4 k-points): 24 s on 4 vCPUs (AMD EPYC).", "Our DFT code, r²SCAN DFPT Γ-point phonons, permittivity and Born charges with their ground state (12 atoms, 5×5×5 k-mesh, further k-points of its own for the field's response): 3.7 min on 16 vCPUs (AMD EPYC).", "pydefect, finite-size charge corrections, 10 runs: 2 to 3 s each on 4 vCPUs (AMD EPYC), summing to 22 s.", "Its runs, timed or not, include those on the perfect crystal, and the semilocal search for the defect's structures."]}}